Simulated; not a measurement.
{"formula": "Mg2AsN3", "space_group": "Cmc2_1", "property": "lattice thermal conductivity", "of": {"temperature_K": 600}, "method": {"name": "the phonons' Boltzmann equation with three-phonon, four-phonon and isotope scattering, and wave-like tunnelling between branches, on forces from r²SCAN", "program": "The DFT code, phono3py 4.13 and FourPhonon 1.3, with our own scripts for the force constants", "known_error": "In our test of r²SCAN near 300 K on 44 crystals that are bonded in three dimensions, it lay typically 13% above single crystals' measured values and 50% above polycrystals', and one in ten was off by a factor of 2."}, "notes": ["The crystal is taken as perfectly ordered, and any mixing of its elements on one kind of site, as in a solid solution, would usually lower the conductivity, and greatly if their masses differ widely.", "The conductivity is a mean over directions, for the perfect lattice as it is at 0 K, whether or not that survives to this temperature.", "The force constants were fitted to the forces in 118 randomly displaced supercells, with Born charges found by perturbation theory with r²SCAN.", "The strongest bonds set the cubic forces' share, which says little of a loosely held atom.", "The carriers' medians are weighted by the heat that each mode carries, and that of the free path needn't be the product of the other two. These medians follow whichever modes still carry the heat, so more scattering can raise them.", "Branches are counted from the lowest at each wavevector.", "The phonons' mesh has 810 wavevectors, and a listed mode's share of the heat is that of all its equivalent wavevectors together. The modes nearest Γ also stand for the longer waves that the mesh misses, so their shares, and those of the lowest frequencies, depend on the mesh.", "Tunnelling between branches is in the conductivity, and is left out of the shares of the heat and of the medians. Tunnelling isn't calculated again for any figure in grains, with one isotope or without four-phonon scattering.", "The grains' walls are taken to scatter every phonon.", "Wavevectors q are in the reciprocal axes of the conventional cell.", "The remaining notes are on the crystal's structure and ground state.", "The gap in r²SCAN is typically 20 to 30% too narrow, by our tests."], "values": {"conductivity_W_per_m_K": 19, "conductivity_by_axis_W_per_m_K": {"a": 17, "b": 18, "c": 22}, "isotopically_pure_conductivity_W_per_m_K": 19, "conductivity_in_100_nm_grains_W_per_m_K": 12, "lattice_thermal_diffusivity_mm2_per_s": 6.1, "isochoric_heat_capacity_MJ_per_m3_K": 3.1, "heat_carriers": {"median_free_path_nm": 50, "median_speed_km_per_s": 4.3, "median_lifetime_ps": 10, "percent_of_heat_capacity_that_carries_half_the_heat": 1.2}, "frequency_below_which_heat_is_carried_cm-1": {"50%": 105, "90%": 271}, "percent_of_heat_by_frequency_cm-1": {"0 to 50": 17, "50 to 100": 31, "100 to 150": 20, "150 to 200": 12, "200 to 250": 7, "250 to 300": 5, "300 to 350": 3, "over 350": 4}, "percent_of_heat_by_branch": {"1": 21, "2": 29, "3": 22, "4": 3, "5": 3, "6": 4, "7 to 36": 17}, "modes_that_carry_the_most_heat": [{"branch": 3, "at": "q = (0, 1/9, 0)", "equivalent_wavevectors": 2, "frequency_cm-1": 52, "speed_km_per_s": 7.9, "lifetime_ps": 49, "percent_of_heat": 2.0}, {"branch": 3, "at": "q = (1/5, 1/9, 1/9)", "equivalent_wavevectors": 8, "frequency_cm-1": 95, "speed_km_per_s": 7.8, "lifetime_ps": 14, "percent_of_heat": 1.9}, {"branch": 2, "at": "q = (1/5, 1/9, 1/9)", "equivalent_wavevectors": 8, "frequency_cm-1": 55, "speed_km_per_s": 4.6, "lifetime_ps": 38, "percent_of_heat": 1.8}, {"branch": 2, "at": "q = (1/5, 0, 0)", "equivalent_wavevectors": 2, "frequency_cm-1": 32, "speed_km_per_s": 4.8, "lifetime_ps": 110, "percent_of_heat": 1.8}, {"branch": 3, "at": "q = (1/5, 0, 0)", "equivalent_wavevectors": 2, "frequency_cm-1": 56, "speed_km_per_s": 8.1, "lifetime_ps": 38, "percent_of_heat": 1.8}, {"branch": 2, "at": "q = (0, 1/9, 0)", "equivalent_wavevectors": 2, "frequency_cm-1": 33, "speed_km_per_s": 5.0, "lifetime_ps": 100, "percent_of_heat": 1.7}, {"branch": 3, "at": "q = (1/5, 0, 1/9)", "equivalent_wavevectors": 4, "frequency_cm-1": 78, "speed_km_per_s": 7.8, "lifetime_ps": 22, "percent_of_heat": 1.7}, {"branch": 3, "at": "q = (0, 1/9, 1/9)", "equivalent_wavevectors": 4, "frequency_cm-1": 78, "speed_km_per_s": 7.9, "lifetime_ps": 20, "percent_of_heat": 1.6}], "heat_capacity_weighted_anharmonic_linewidth_percent_of_frequency": 1.5, "cubic_forces_at_classical_thermal_displacements_percent_of_harmonic": 20, "four_phonon_percent_of_heat_carrying_phonons_scattering": 5, "tunnelling_percent_of_conductivity": 3}, "structure": {"cell": {"a": 9.93, "b": 5.745, "c": 5.036}, "sites": [["Mg", "8b", 0.1661, 0.163, 0], ["As", "4a", 0, 0.3334, 0.5005], ["N", "4a", 0, 0.3675, 0.8674], ["N", "8b", 0.1494, 0.1884, 0.4138]], "relaxed_in": "r²SCAN", "starting_structure": "a calculated one, made by putting other elements into a structure from the Materials Project or the Crystallography Open Database and relaxing it with the learned potential PET-OMat"}, "ground_state": {"method": "r²SCAN", "program": "dft", "energy_above_hull_meV_per_atom": 0, "magnetic_order": "none"}, "notes_on_the_results": {"notes": ["The conductivity would be 6% higher without four-phonon scattering, and 2% lower in the relaxation-time approximation.", "Our own correction for the longest sound waves, which phono3py's mesh samples poorly, gives 12% of the conductivity.", "A separate calculation of its harmonic spectrum, by frozen waves, found no imaginary mode at its own wavevectors."]}, "run_times": {"this_property": ["Drawing of randomly displaced supercells: 2 s on 4 vCPUs (Intel Xeon).", "r²SCAN single point, 66 runs: from 14 s (36 atoms, 9 k-points) to 28 s (60 atoms, 6 k-points) on 4 vCPUs (AMD EPYC), summing to 23 min.", "r²SCAN single point, 56 runs: from 9 s to 27 s (both of those: 60 atoms, 12 k-points) on 16 vCPUs, summing to 12 min.", "r²SCAN DFPT permittivity and Born charges with their ground state (12 atoms, 72 k-points, further k-points of its own for the field's response): 10 s on 16 vCPUs (AMD EPYC).", "phono3py and FourPhonon, phonon Boltzmann transport with three-phonon scattering and randomly sampled four-phonon processes, after a fit of force constants to given forces (12 atoms, 810 three-phonon q-points): 4.1 min on 16 vCPUs (AMD EPYC).", "Together these used 5.8 vCPU-hours."]}}